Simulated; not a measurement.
{"what": "the In 3d XPS line, atom by atom", "series": ["the In 3d line in this stack, by the atom's bonds and depth, with typical atoms of the commonest and the most unlike bondings", "the In 3d line of In in each bonding at an interface, from that of the InP there, by the stack"], "stack": "HfO₂ on In-terminated InP(001)", "model": "The clean cell has 221 atoms and is 11.8 × 11.8 Å in the plane. It repeats 16 Å of InP and 12 Å of amorphous HfO₂, with no vacuum. The cell is a periodic stack of 16 Å of InP(001), at its own r²SCAN lattice in the plane, and 12 Å of amorphous HfO₂, of about 9.7 g/cm³. The channel's two faces have 36 In–O and 2 In–H bonds. Two of the crystal's own bonds beside them have opened. The film has just enough oxygen to close every shell. The learned potentials NEP89 and PET-MAD melted the film and cooled it over about 160 ps, with restraints that kept the faces' chosen bonds, the layers and a small dipole, and kept it from crystallising. It was chosen from several such quenches for a clean gap and a weak field in the channel, in r²SCAN. r²SCAN made and undid 24 defects in it, to let it settle, and relaxed its atoms and its period. A real interface has many local structures, and this is only one model.", "method": "XPS binding energies by ΔSCF in VASP 6.6.1, with plane waves to 420 eV and PAW potentials, in the screened hybrid HSE06, the meta-GGA r²SCAN and the GGA PBEsol, each self-consistent. A binding energy is the total energy with one core electron taken from one atom, less the ground state's, with the atoms held. The valence electrons relax about the hole. The hole is spherical and has no spin, and the other core electrons are frozen, so there are no multiplets, spin–orbit splittings, satellites or widths. The structures were relaxed beforehand in our DFT code's HSE06. The runs have the one k-point (¼, ¼, ¼). The electron leaves the cell, and the hole's periodic images are removed by this study's own solution of Komsa and Pasquarello's model, with the layers' calculated optical permittivities. That leaves a lone hole at its nearest interface, with the thick layer on each side going on for ever, and with any layer of under 8.5 Å between them as it is. No layer has free carriers. The PAW files are H, Hf_sv_GW, In_d, O and P_GW. VASP's warning from BRMIX comes once, as a charged cell's run starts from neutral atoms' densities, and is harmless there. Where mixing didn't settle, a run went on by direct minimisation, and any error from FEXCP is that first try's.", "known_errors": "Against measurements, this study's HSE06 values (r²SCAN's at metals) were off on average by 0.32 eV (28.4%) in 55 shifts of atoms at interfaces or defects (with the right sign in 50 of the 51 of 0.3 eV or more), 0.33 eV (12.1%) in 16 shifts between layers (with the right sign in 16 of the 16 of 0.3 eV or more) and 0.42 eV (42% of a typical shift of 1 eV) in 38 lines counted from another element's or from a metal's Fermi level. Our marks are 25% with nine right signs in ten for each of the first two groups, and 0.5 eV for the third. By those, the first misses. Without GeO₂'s values, whose miss led us to change Ge's PAW file, the first group was 0.29 eV (26.6%) off, and the first misses. 49 more measured values have no calculated one. A measured peak's assignment to a bonding is itself often inferred, and some were measured on another shell, as Ga's and Ge's 3d. Of the shifts in the first two groups, In's 2 were 0.20 eV (41%) off, too small. As a test of the frozen core, HSE06's shifts between gas molecules were set against all-electron ΔSCF in PySCF: In 3d was, in one shift, within 0.01 eV (1%). In r²SCAN, a cell of twice the area moved six shifts in three clean stacks by up to 0.04 eV (4% of a shift of 1 eV), and a 4 × 4 mesh of k-points by up to 0.01. A shift between two layers includes this model's interface dipole. Its error can only be judged from the band offsets, which have the functional's own error too. In our DFT code's HSE06 its barrier for holes from InP into amorphous HfO₂, as a mean over its interfaces, is 0.15 eV (8%) under one laboratory's measurement.", "conventions": "A shift is positive where the binding energy is higher, and counts from a layer's mean line in the clean stack: In 3d from that of the InP. A mean line is that of the layer's regular inner atoms, with their mean initial state and the mean screening of up to three of them. A shift's initial-state part is that of the core's Kohn–Sham level in the ground state, and its final-state part is the rest, which comes from how the hole is screened. Each binding energy is calculated as a difference from the same line in a gas. A shift uses no measured value. The valence edge of InP is its bulk's, at the layer's middle in the clean stack, in each functional's own bands, and a crystal's includes spin–orbit coupling. Its distance from this cell's last filled level is our DFT code's, with r²SCAN's for PBEsol. A measurement from the Fermi level is higher by that level's height over the edge. An IAO charge is an atom's charge in our DFT code's intrinsic atomic orbitals, in HSE06, without the hole. Atoms keep their numbers in the clean stack. A depth counts from the plane that divides two layers, which an interface's own atoms can lie on either side of. Interface 1 is the upper cation-terminated (001) face of InP under HfO₂. Interface 2 is the lower cation-terminated (001) face of InP under HfO₂.", "mean_lines": [{"line": "In 3d", "layer": "InP", "inner_atoms": 32, "of_which_a_hole_counts_in_the_mean": 1, "shift_eV": "the zero", "In 3d binding energy from the valence edge of InP, less that of gaseous InCl₃ from the vacuum, eV": {"HSE06": -9.76, "r²SCAN": -9.5, "PBEsol": -9.24}, "standard_deviation_of_their_initial_state_shifts_in_PBEsol_eV": 0.05, "slope_of_the_layer's_initial_state_shifts_along_z_in_PBEsol_eV_per_nm": 0.04, "part of the line that is screening by the other layers, in the continuum model, eV": 0.02}], "atoms_with_a_hole": [{"atom": "In88", "place": "0.6 Å into the InP from interface 1", "bonds_angstrom": {"O100": 2.165, "O91": 2.207, "O99": 2.345, "P79": 2.541, "P80": 2.551}, "iao_charge": 0.81, "In 3d shift, eV": {"HSE06": -0.01, "r²SCAN": -0.01, "PBEsol": -0.07}, "parts_of_PBEsol's_shift_eV": {"initial_state": -0.43, "final_state": 0.36}}, {"atom": "In84", "place": "0.5 Å into the InP from interface 1", "bonds_angstrom": {"H96": 1.716, "O90": 2.164, "P76": 2.546, "P75": 2.559}, "iao_charge": 0.59, "In 3d shift, eV": {"HSE06": 0.16, "r²SCAN": 0.16, "PBEsol": 0.12}, "parts_of_PBEsol's_shift_eV": {"initial_state": -0.16, "final_state": 0.28}}, {"atom": "In4", "place": "0.1 Å into the amorphous HfO₂ from interface 2", "bonds_angstrom": {"O108": 2.112, "O101": 2.117, "O154": 2.265, "O190": 2.359, "P12": 2.608}, "iao_charge": 0.95, "In 3d shift, eV": {"HSE06": -0.05, "r²SCAN": -0.07, "PBEsol": -0.15}, "parts_of_PBEsol's_shift_eV": {"initial_state": -0.63, "final_state": 0.48}}, {"atom": "In7", "place": "0.6 Å into the InP from interface 2", "bonds_angstrom": {"O102": 2.124, "O111": 2.136, "P12": 2.545, "P15": 2.567}, "iao_charge": 0.8, "In 3d shift, eV": {"HSE06": 0.16, "r²SCAN": 0.14, "PBEsol": 0.07}, "parts_of_PBEsol's_shift_eV": {"initial_state": -0.25, "final_state": 0.32}}, {"atom": "In6", "place": "0.9 Å into the InP from interface 2", "bonds_angstrom": {"H110": 1.749, "O103": 2.193, "O171": 2.433, "P14": 2.506, "P15": 2.585}, "iao_charge": 0.56, "In 3d shift, eV": {"HSE06": -0.32, "r²SCAN": -0.3, "PBEsol": -0.33}, "parts_of_PBEsol's_shift_eV": {"initial_state": -0.61, "final_state": 0.28}}, {"atom": "In38", "place": "6.5 Å into the InP from interface 2", "bonds_angstrom": {"P47": 2.545, "P29": 2.554, "P32": 2.554, "P46": 2.554}, "iao_charge": 0.32, "In 3d shift, eV": {"HSE06": 0.0, "r²SCAN": 0.0, "PBEsol": 0.0}, "parts_of_PBEsol's_shift_eV": {"initial_state": 0.0, "final_state": 0.0}}], "agreement_of_the_functionals_on_those_shifts": {"margin": 0.1, "all methods": {"on_each_atom's_sign": {"agree": 2, "disagree": 0, "too_close_to_tell": 4}, "on_each_pair's_order": {"agree": 10, "disagree": 0, "too_close_to_tell": 5}}, "r²SCAN against HSE06": {"on_each_atom's_sign": {"agree": 3, "disagree": 0, "too_close_to_tell": 3}, "on_each_pair's_order": {"agree": 11, "disagree": 0, "too_close_to_tell": 4}, "mean_difference": -0.00333, "mean_absolute_difference_as_percent_of_the_mean_size": 8.6, "mean_absolute_difference_in_changes_between_atoms_as_percent_of_their_mean_size": 8.6}, "PBEsol against HSE06": {"on_each_atom's_sign": {"agree": 2, "disagree": 0, "too_close_to_tell": 4}, "on_each_pair's_order": {"agree": 10, "disagree": 0, "too_close_to_tell": 5}, "mean_difference": -0.05, "mean_absolute_difference_as_percent_of_the_mean_size": 42.9, "mean_absolute_difference_in_changes_between_atoms_as_percent_of_their_mean_size": 25.0}}, "PBEsol's initial-state shifts of all the In atoms, with no hole": [{"layer": "InP", "bonded_to": "two O, two P and one H", "atoms": 1, "mean_eV": -0.61}, {"layer": "InP", "bonded_to": "two P, one H and one O", "atoms": 1, "mean_eV": -0.16}, {"layer": "InP", "bonded_to": "four O and one P", "atoms": 2, "mean_eV": -0.5, "range_eV": [-0.63, -0.37]}, {"layer": "InP", "bonded_to": "three O and two P", "atoms": 2, "mean_eV": -0.32, "range_eV": [-0.43, -0.21]}, {"layer": "InP", "bonded_to": "two O and two P", "atoms": 10, "mean_eV": -0.23, "range_eV": [-0.37, -0.12]}, {"layer": "InP", "bonded_to": "four P", "atoms": 32, "mean_eV": 0.0, "range_eV": [-0.11, 0.15]}], "median minutes for one hole on 32 CPUs, with each functional starting from the last one's orbitals": {"PBEsol": 9.3, "r²SCAN": 10.0, "HSE06": 53.2}, "run_times": ["single points of the ground state in VASP, in PBEsol, then r²SCAN, then HSE06 (221 atoms): 6,482 s on 32 vCPUs (Intel Xeon).", "single points with a core hole in VASP, in PBEsol, then r²SCAN, then HSE06, 6 runs (221 atoms): 2,857 to 5,215 s each on 32 vCPUs (AMD EPYC, Intel Xeon)."]}